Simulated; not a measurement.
{"formula": "In3AsTe3", "space_group": "Cm", "property": "Pockels effect", "method": {"name": "r²SCAN perturbation theory for χ⁽²⁾, the Raman tensors and the Born charges, and r²SCAN+rVV10 finite displacements for the vibrations at Γ, in a clamped cell at 0 K and at low optical frequency", "program": "The DFT code, with our own scripts for combining those by Veithen, Gonze and Ghosez's formula", "known_error": "The error of these figures isn't known, since our tests against measurement counted no such run."}, "notes": ["If spin–orbit coupling, which this response leaves out, makes the real gap narrower than r²SCAN's is without it, the electrons' response is probably larger, and if it closes or inverts the gap these values don't hold.", "The remaining notes are on the crystal's structure and ground state.", "The ground state's two gaps alone don't show whether spin–orbit coupling has inverted the bands."], "caution": "Some of these results are doubtful; see the notes after them.", "values": {"largest_r_pm_per_V": null, "largest_n3r_pm_per_V": null, "largest_n3r_over_the_permittivity_along_the_field_pm_per_V": null}, "structure": {"cell": {"a": 14.467, "b": 4.343, "c": 7.574, "beta": 99.51}, "sites": [["In", "2a", 0, 0, 0], ["In", "2a", 0.2426, 0, 0.774], ["In", "2a", 0.4942, 0, 0.5207], ["As", "2a", 0.4293, 0, 0.8245], ["Te", "2a", 0.1902, 0, 0.1027], ["Te", "2a", 0.6894, 0, 0.5347], ["Te", "2a", 0.9116, 0, 0.3126]], "relaxed_in": "r²SCAN+rVV10", "starting_structure": "a calculated one, made by putting other elements into a structure from the Materials Project or the Crystallography Open Database and relaxing it with the learned potential PET-OMat"}, "ground_state": {"method": "r²SCAN+rVV10", "program": "dft", "energy_above_hull_meV_per_atom": 9, "magnetic_order": "none"}, "notes_on_the_results": {"notes": ["This run failed a check, so its figures are only in these notes, as calculated, and aren't given as values. In r²SCAN+rVV10 the gap is only 0.11 eV, under our limit of 0.3 eV, below which a response of third order may be far off. In r²SCAN+rVV10 the least direct gap is only 0.11 eV, under our limit of 0.7 eV, below which a response of third order depends strongly on the gap, and may not be converged. In r²SCAN+rVV10 the least direct gap is only 0.11 eV, under our limit of 0.3 eV, below which the response to a field may not be converged.", "The electrons' response keeps r²SCAN's own gap, which is about 0.1 eV on its k-mesh, though a mesh can miss the band edges. The cell is clamped, as above its acoustic resonances, so the part that a piezoelectric strain adds is left out.", "r in pm/V, with its electrons' and its ions' parts in brackets, and x along a, y along b and z normal to both: r₄₂ = +44.2 (+41.2, +3.03), r₂₃ = +40.0 (+36.2, +3.79), r₆₂ = +30.4 (+30.3, +0.14), r₂₁ = +30.0 (+26.5, +3.53), r₃₃ = +10.4 (+9.29, +1.15), r₃₁ = +9.90 (+9.39, +0.50), and the other independent entries are smaller.", "The largest coefficient for any polarisation of the light and direction of the field is 64.6 pm/V, for light polarised at θ = 58° from z and φ = 66° from x, and a field at θ = 62° from z and φ = 67° from x. The clamped permittivity along that field is 16.3.", "Of that coefficient, taken as positive, the electrons give +60.3 pm/V and the ions +4.30. The ions' largest parts come from the vibrations at 22 cm⁻¹ (+3.51 pm/V, with its kinetic energy 74% on Te and 18% on In) and 209 cm⁻¹ (+1.64 pm/V, with 62% on As and 34% on In).", "The electrons' refractive index n at low frequency is 3.221 for light polarised at θ = 63° from z and φ = 180° from x; 3.250 at θ = 27° from z and φ = 0° from x; 3.468 along b (x lies along a, and z is normal to a and b). A field E changes the refractive index n by −n³rE/2.", "The product n³r reaches 2505 pm/V, for about the same light and field as r.", "The ratio of n³r to the clamped permittivity along the field reaches 164 pm/V, for light polarised at θ = 68° from z and φ = 75° from x, and a field at θ = 46° from z and φ = 45° from x. There n is 3.421, the clamped permittivity is 14.5, and r is 59.4 pm/V, of which the electrons give +54.5 pm/V and the ions +4.93. The ions' largest parts come from the vibrations at 209 cm⁻¹ (+2.96 pm/V, with its kinetic energy 62% on As and 34% on In) and 22 cm⁻¹ (+1.79 pm/V, with 74% on Te and 18% on In).", "The remaining notes are on the crystal's structure and ground state.", "In r²SCAN+rVV10, a gap as narrow as this crystal's is often half the real one, or less."]}, "run_times": {"this_property": ["r²SCAN DFPT Raman tensors and χ⁽²⁾ with their ground state (7 atoms, 108 k-points, 1,176-point k-mesh for the density and further k-points of its own for the field's response): 27 min on 16 vCPUs (AMD EPYC).", "r²SCAN+rVV10 finite-difference Γ-point phonons with their ground state (7 atoms, 160 k-points): 2.4 min on 16 vCPUs (AMD EPYC).", "r²SCAN DFPT permittivity and Born charges with their ground state (7 atoms, 160 k-points, 1,280-point k-mesh for the density and further k-points of its own for the field's response): 3.8 min on 16 vCPUs (AMD EPYC).", "Together these used 8.7 vCPU-hours."]}}